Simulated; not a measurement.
{"reaction": "Zr(NEt2)(OMe)3 → Zr(NEt2)(OMe)2 + OMe", "what": "Loss of OMe from (diethylamido)trimethoxozirconium as a radical, in the gas", "ligands": {"NEt2": "diethylamido", "OMe": "methoxo"}, "about": "Each species is calculated as one uncharged molecule in vacuum, in its lowest form found, whatever its form in a real solid, liquid or vapour. Molecules are chosen to fill series, and some have never been made.", "series": ["Loss of OMe from M(NEt2)(OMe)3 as a radical, in the gas", "Loss of X from Zr(NEt2)X3 as a radical, in the gas", "Loss of OMe from Zr(OMe)3Z as a radical, in the gas"], "method": {"program": "The DFT code, in Gaussian basis sets, with all electrons and scalar relativity (X2C).", "structures": "Shapes, conformers and spins were searched with the learned potential OrbMol-v2. The lowest few of each spin were then relaxed in PBE0-D3(BJ), which also gave the harmonic vibrations. That used x2c-TZVPPall on C and H, and the energies' basis on other atoms.", "energies": "Single points on those structures, each with a search for lower electronic states, in x2c-TZVPPall (quadruple zeta from K on) with added diffuse functions, and with no counterpoise correction. Open shells are unrestricted, and so is a singlet where that lowers it. Each species has the spin that is lowest in ωB97M-V, which is the main method. ωB97M(2) is a double hybrid. Its second-order term can fail badly for a partly filled d shell, above all in the first row.", "CCSD(T)": "On restricted Hartree–Fock orbitals, in x2c-TZVPPall, plus MP2's change on going to x2c-QZVPPall with added diffuse functions. Hf to Hg instead have cc-pwCVTZ-PP and cc-pwCVQZ-PP, with core potentials. The valence is correlated, with any shells just under it, and the rest is frozen. It isn't extrapolated to a complete basis.", "thermal_terms": "An ideal gas at 1 bar, of rigid rotors with PBE0-D3(BJ)'s unscaled harmonic vibrations. The entropy of modes under about 100 cm⁻¹ is damped by Grimme's formula. Only one conformer counts, so entropies and free energies of floppy molecules are rough. All the methods share these terms, and the spin–orbit shift.", "charges_and_bond_orders": "Intrinsic charges and spin populations come from the DFT code's own form of intrinsic atomic orbitals, and bond orders are Wiberg–Mayer indices in similar orbitals.", "spin_orbit_coupling": "Its shift is that of self-consistent two-component PBE0, in a triple-zeta basis with spin–orbit core potentials on heavy atoms. A light degenerate radical has its first-order lowering instead, and a free F, Cl or Br atom has its hydride's shift plus that lowering (an atom's from the DFT code's built-in PBE atom)."}, "check_against_measurements": "This reaction counts as unchecked, as the check had too few cases like it. On 30 measured transition metals' bond enthalpies (nearly all to F, Cl or methyl, and none of them to Zr or Hf), ωB97M-V is off by a mean of 18 kJ/mol (4.8%), and passes the marks that were set beforehand.", "check_of_the_search": "Of 139 random reactions that were searched again, with 2.5 times the effort and other random starts, 0 of 263 species and 2 of 32 saddles came out over 4 kJ/mol lower. The largest fall in a barrier was 41 kJ/mol (13%). The reaction enthalpies moved by a mean of 0.1 kJ/mol (0.04%). That leaves out 1 whose repeat hadn't ended.", "products_less_reactants": {"enthalpy_at_298_K_kJ_per_mol": {"ωB97M-V": 466.4, "PBE0-D3(BJ)": 447.1, "r²SCAN-D4": 442.8, "ωB97M(2)": 468.9, "CCSD(T)": 472.6}, "agreement": "The 5 values agree on its sign. They span 30 kJ/mol, or 6% of ωB97M-V's.", "its_parts_kJ_per_mol": {"ωB97M-V electronic energy": 479.5, "spin–orbit shift": -0.8, "PBE0-D3(BJ) zero-point energy": -13.0, "heating to 298 K": 0.8}, "PBE0-D3(BJ)_entropy_at_298_K_J_per_mol_K": 175, "ωB97M-V_Gibbs_energy_at_1_bar_kJ_per_mol": {"298 K": 414, "500 K": 376, "700 K": 337}, "D3(BJ)_dispersion's_part_of_PBE0's_value_kJ_per_mol": 10.7}, "the_broken_bond_in_PBE0-D3(BJ)": {"ligand": "OMe", "distances_Å": {"Zr–O": 1.934}, "bond_order": 0.93, "relaxed_force_constant_N_per_m": 356, "ligand's_intrinsic_charge_e": -0.41, "ligand's_Bader_charge_e": -0.67, "electronic_energy_to_part_the_unrelaxed_fragments_kJ_per_mol": 492, "their_relaxation_afterwards_kJ_per_mol": {"the rest": -28, "the ligand": -5}}, "ceilings_on_the_rate": {"method": "A rough ceiling, as no path was searched: the equilibrium constant, times the rate at which the two products would rejoin if every collision of hard spheres 5 Å across did so, and at most kT/h. A barrier to rejoining, a change of spin or the need to line up makes the real rate lower, perhaps by powers of ten. It's the forward rate alone, in the high-pressure limit, so a small molecule at a reactor's pressure can be far slower, and a surface far faster. The rates aren't checked against measurements, and an error of 10 kJ/mol changes one 8-fold at 300 °C. The methods share their entropies, whose error can be tenfold too, and isn't in the spread.", "200 °C": {"log10_of_the_rate_per_s": {"ωB97M-V": -32.2, "PBE0-D3(BJ)": -30.1, "r²SCAN-D4": -29.6, "ωB97M(2)": -32.5, "CCSD(T)": -32.9}, "spread_across_methods_in_powers_of_ten": 3.3, "in_ωB97M-V": {"set_by": "the products' parting", "ΔH_kJ_per_mol": 465, "log10_of_the_prefactor_of_exp(−ΔH/RT)_per_s": 19.1}}, "300 °C": {"log10_of_the_rate_per_s": {"ωB97M-V": -23.2, "PBE0-D3(BJ)": -21.4, "r²SCAN-D4": -21.0, "ωB97M(2)": -23.4, "CCSD(T)": -23.7}, "spread_across_methods_in_powers_of_ten": 2.7, "in_ωB97M-V": {"set_by": "the products' parting", "ΔH_kJ_per_mol": 464, "log10_of_the_prefactor_of_exp(−ΔH/RT)_per_s": 19.1}}, "400 °C": {"log10_of_the_rate_per_s": {"ωB97M-V": -16.8, "PBE0-D3(BJ)": -15.3, "r²SCAN-D4": -15.0, "ωB97M(2)": -17.0, "CCSD(T)": -17.3}, "spread_across_methods_in_powers_of_ten": 2.3, "in_ωB97M-V": {"set_by": "the products' parting", "ΔH_kJ_per_mol": 463, "log10_of_the_prefactor_of_exp(−ΔH/RT)_per_s": 19.1}}}, "species": [{"species": "Zr(NEt2)(OMe)3", "name": "(diethylamido)trimethoxozirconium", "formula": "C7H19NO3Zr", "spin": "singlet", "starts_relaxed": {"by the learned potential": 48, "by DFT, until clearly higher": 2}, "in_PBE0-D3(BJ)": {"bonds_to_the_centre": [{"ligand": "NEt2", "count": 1, "distances_Å": {"Zr–N": 2.046}, "bond_order": 0.92, "relaxed_force_constant_N_per_m": 282, "ligand's_intrinsic_charge_e": -0.35}, {"ligand": "OMe", "count": 2, "distances_Å": {"Zr–O": 1.933}, "bond_order": 0.93, "relaxed_force_constant_N_per_m": 359, "ligand's_intrinsic_charge_e": -0.41}, {"ligand": "OMe", "count": 1, "distances_Å": {"Zr–O": 1.922}, "bond_order": 0.99, "relaxed_force_constant_N_per_m": 379, "ligand's_intrinsic_charge_e": -0.38}], "angles_degrees": {"N–Zr–O": [107, 108, 109], "O–Zr–O": [109, 111, 112]}, "centre's_charge_e": {"intrinsic": 1.54, "Bader": 2.58}, "dipole_moment_D": 0.17, "highest_filled_level_eV": -5.92, "orbital_gap_eV": 5.67, "zero_point_energy_kJ_per_mol": 687.6, "entropy_at_298_K_J_per_mol_K": 618, "strongest_harmonic_infrared_bands_[cm⁻¹,km/mol]": [[1212, 1327], [1239, 229], [2955, 140], [2998, 383], [3060, 164]], "atoms_Å": "Zr 0.000 0.000 0.000; C -2.568 2.581 1.368; C -2.397 1.534 0.277; N -1.892 0.255 0.735; C -2.836 -0.500 1.518; C -2.328 -1.880 1.876; H -3.306 2.268 2.108; H -2.902 3.531 0.946; H -1.619 2.745 1.884; H -1.706 1.943 -0.480; H -3.350 1.394 -0.257; H -3.091 0.030 2.446; H -3.781 -0.596 0.958; H -3.077 -2.425 2.452; H -2.100 -2.461 0.979; H -1.416 -1.819 2.474; C -0.333 -0.141 -3.291; O -0.104 -0.120 -1.926; H -1.404 -0.073 -3.513; H 0.046 -1.068 -3.735; H 0.170 0.699 -3.784; C 1.675 2.776 0.677; O 1.021 1.575 0.466; H 1.014 3.502 1.167; H 2.010 3.212 -0.271; H 2.554 2.636 1.315; C 1.327 -2.780 1.196; O 0.741 -1.605 0.754; H 0.600 -3.380 1.755; H 1.688 -3.380 0.355; H 2.175 -2.571 1.857"}}, {"species": "Zr(NEt2)(OMe)2", "name": "(diethylamido)dimethoxozirconium", "formula": "C6H16NO2Zr", "spin": "doublet", "⟨S²⟩_in_ωB97M-V": 0.752, "starts_relaxed": {"by the learned potential": 40, "by DFT, until clearly higher": 3}, "in_PBE0-D3(BJ)": {"bonds_to_the_centre": [{"ligand": "NEt2", "count": 1, "distances_Å": {"Zr–N": 2.044}, "bond_order": 1.0, "relaxed_force_constant_N_per_m": 282, "ligand's_intrinsic_charge_e": -0.33}, {"ligand": "OMe", "count": 2, "distances_Å": {"Zr–O": 1.928}, "bond_order": 0.99, "relaxed_force_constant_N_per_m": 356, "ligand's_intrinsic_charge_e": -0.39}], "angles_degrees": {"N–Zr–O": [115, 120], "O–Zr–O": [125]}, "centre's_charge_e": {"intrinsic": 1.09, "Bader": 1.96}, "centre's_intrinsic_spin_population": 1.06, "dipole_moment_D": 0.1, "highest_filled_level_eV": -4.17, "orbital_gap_eV": 3.13, "zero_point_energy_kJ_per_mol": 579.1, "entropy_at_298_K_J_per_mol_K": 559, "strongest_harmonic_infrared_bands_[cm⁻¹,km/mol]": [[526, 101], [1205, 660], [1228, 280], [3004, 281], [3071, 142]], "atoms_Å": "Zr 0.000 0.000 0.000; C -1.778 3.581 0.336; C -1.740 2.356 -0.566; N -0.409 1.828 -0.817; C 0.399 2.693 -1.643; C 1.738 2.077 -1.995; H -1.253 4.428 -0.107; H -1.314 3.360 1.299; H -2.811 3.890 0.515; H -2.349 1.568 -0.107; H -2.228 2.591 -1.524; H -0.148 2.927 -2.569; H 0.576 3.656 -1.144; H 2.315 2.752 -2.629; H 2.328 1.875 -1.098; H 1.610 1.135 -2.533; C -2.331 -1.473 1.823; O -1.434 -0.765 1.036; H -2.629 -2.404 1.331; H -1.887 -1.726 2.792; H -3.234 -0.881 2.007; C 2.943 -1.440 -0.460; O 1.721 -0.808 -0.285; H 3.602 -0.838 -1.094; H 2.811 -2.417 -0.938; H 3.442 -1.596 0.502"}}, {"species": "OMe", "name": "methoxyl radical", "formula": "CH3O", "smiles": "C[O]", "spin": "doublet", "⟨S²⟩_in_ωB97M-V": 0.754}], "run_times": ["search over shapes, conformers and spins, with the learned potential OrbMol-v2, 3 runs (5 to 31 atoms): 16 to 366 s each on 4 vCPUs (AMD EPYC).", "PBE0-D3(BJ) relaxations and vibrations, in the DFT code, 2 runs (26 to 31 atoms): 458 to 791 s each on 16 vCPUs (AMD EPYC).", "single points in four functionals, with PBE0's charges and bond orders, in the DFT code, 2 runs (26 to 31 atoms): 226 to 287 s each on 16 vCPUs (AMD EPYC).", "PBE0-D3(BJ) relaxations and vibrations, in the DFT code (5 atoms): 26 s on 4 vCPUs (AMD EPYC).", "single points in four functionals, with PBE0's charges and bond orders, in the DFT code (5 atoms): 17 s on 4 vCPUs (AMD EPYC).", "PBE0 single points without and with spin–orbit coupling, in the DFT code, 2 runs (26 to 31 atoms): 57 to 211 s each on 8 vCPUs (AMD EPYC).", "CCSD(T) in a triple-zeta basis, and MP2 in a quadruple-zeta one, in the DFT code, 2 runs (26 to 31 atoms): 53 to 84 s each on one H200.", "PBE0 single points without and with spin–orbit coupling, in the DFT code (5 atoms): 7 s on 4 vCPUs (AMD EPYC).", "CCSD(T) in a triple-zeta basis, and MP2 in a quadruple-zeta one, in the DFT code (5 atoms): 16 s on 4 vCPUs (AMD EPYC).", "PBE0-D3(BJ) single points of the two unrelaxed fragments, in the DFT code (26 atoms): 51 s on 8 vCPUs (AMD EPYC)."]}